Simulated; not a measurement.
{"formula": "Cu2MnAlSe4", "space_group": "I-4", "property": "magnetocrystalline anisotropy and orbital moments", "method": {"name": "r²SCAN with spin–orbit coupling, in the projected form, by second variation, summed by tetrahedra", "program": "dft", "known_error": "On 20 ferromagnetic metals in our tests, given their measured structures and orders, it had the measured easy direction for 16 and the anisotropy constant within a factor of two for 10, but another order can reverse its sign. r²SCAN has no unique form for spins that can tilt. On 60 random magnets with small cells, in the DFT code but with smearing, older PAW data and coarser k-meshes, the spin–orbit part in its multicollinear form, which we trust less, differed from the projected form's by a median of 21%, and had the other sign for 6. In the projected form, second variation came within 10% of self-consistent runs for 56 of the 58 of those that had both."}, "notes": ["The anisotropy is for 0 K, and includes the dipolar energy. We haven't tested the orbital moments against measurements.", "An element's sites are numbered as they come in the structure.", "The remaining notes are on the crystal's structure and ground state.", "Without a U, r²SCAN can turn an insulating sulfide or selenide with moments into a metal, as r²SCAN did GaV₄S₈ in our tests, though most such metals had no gap in HSE06 either.", "r²SCAN can give a metal moments that are too large, or that the real one lacks, and can choose the wrong order."], "caution": "The crystal's structure or ground state is in some doubt; see the notes after the results.", "values": {"anisotropy_constant_MJ_per_m3": -0.074, "anisotropy_energy_meV_per_magnetic_atom": -0.081, "easy_plane_at_right_angles_to": "c", "direction_is_clear_of_the_k_point_error": true, "field_that_turns_it_out_of_the_plane_T": 0.7, "spin_magnetisation_T": 0.26, "orbital_moments_μB": {"spins along c": {"Cu1": 0.012, "Cu2": 0.018, "Mn": 0.015, "Se": 0.005}, "spins along a": {"Cu1": 0.013, "Cu2": 0.009, "Mn": 0.017, "Se": 0.006}}}, "structure": {"cell": {"a": 5.587, "c": 11.284}, "sites": [["Cu", "2a", 0, 0, 0], ["Cu", "2c", 0, 0.5, 0.25], ["Mn", "2b", 0, 0, 0.5], ["Al", "2d", 0, 0.5, 0.75], ["Se", "8g", 0.2437, 0.2426, 0.1282]], "relaxed_in": "r²SCAN", "starting_structure": "a calculated one, made by putting other elements into a structure from the Materials Project or the Crystallography Open Database and relaxing it with the learned potential PET-OMat"}, "ground_state": {"method": "r²SCAN", "program": "dft", "energy_above_hull_meV_per_atom": 8, "magnetic_order": "ferromagnetic"}, "notes_on_the_results": {"notes": ["Spin–orbit coupling is added to the collinear state by second variation. In r²SCAN the spin moments within atomic spheres are Cu1 −0.16, Cu2 −0.15, Mn 4.12, Se −0.05 μB.", "The spins lie in the plane at right angles to c. Along c they cost 0.081 meV per magnetic atom more, so K = −0.074 MJ/m³, to within about 0.019 from the k-points and how they are summed.", "In meV per magnetic atom, the energy along a less that along c is made of −0.051 from spin–orbit coupling in second variation with smearing, −0.025 from removing the smearing and −0.005 from the dipolar fields between the atoms (without a sample's shape). Half the change in each element's spin–orbit energy is Cu +0.067, Mn −0.013, Al −0.001, Se −0.103. That splits what two elements cause together equally between them, and would add up to the first part if second order were exact.", "Orbital moments are means over a site's atoms, projected on orthogonalised (Löwdin) atomic orbitals, in second variation, and positive where parallel to the atom's spin.", "As a magnet it has no easy axis, and so no magnetic hardness.", "The dipolar part is summed over the spin density of the run without spin–orbit coupling. It leaves out each atom's field on itself, taking an atom to be all the points that lie nearest to it. With touching spheres as the atoms, it would be −0.006 meV per magnetic atom, in place of −0.005.", "In its projected form, r²SCAN sees the spin density only along the direction that is being tested, so a tilt of the spins away from that direction has no exchange field.", "The finest k-mesh has 6,615 points. The directions' energies are summed on it by tetrahedra, which have no smearing but converge more slowly with the k-mesh. The density, the spin and orbital moments and the elements' shares have a Gaussian smearing of 0.1 eV. The PAW data and the cutoff, of 528 eV, are the defaults of the DFT code.", "The remaining notes are on the crystal's structure and ground state.", "The Mn ions lie on a symmetry axis and, by a rough count from the net moment, may have their d level partly filled. Uniform strains that split it led to no clearly lower state, but no run started from a Jahn–Teller distortion that alternates from ion to ion. So r²SCAN could have missed a gap that needs such a distortion, or an order of the orbitals or charges."]}, "run_times": {"this_property": ["r²SCAN single point (8 atoms, 245 k-points, spin-polarised): 45 s on 4 vCPUs (Intel Xeon).", "NumPy and SciPy, dipolar sum over the spin density: 6 s on 4 vCPUs (Intel Xeon).", "r²SCAN single point with force-theorem magnetic anisotropy, continued from the converged state, 2 runs (8 atoms, 245 k-points, spin-polarised): 5.5 min (1,960-point k-mesh for the non-self-consistent bands) and 14 min (6,615-point k-mesh for the non-self-consistent bands) on 4 vCPUs (Intel Xeon).", "Together these used 82 vCPU-minutes."]}}